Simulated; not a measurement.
{"formula": "Hf4ZrC5", "space_group": "I4/m", "property": "plasma frequency and Fermi velocity", "method": {"name": "r²SCAN", "program": "The DFT code and BoltzTraP2 26.3.1", "known_error": "In our tests on 28 metals, its plasma frequencies missed the measured ones by 13% in the median and were mostly too high, most of all in the magnets Fe and FeSn, at 1.7 and 2.6 times the measured."}, "notes": ["BoltzTraP2 interpolated the bands from 282 irreducible k-points. The sums over the Fermi surface are at 300 K, without spin–orbit coupling. The plasma frequency is Drude's, unscreened. All electrons are taken to have one mean free path λ, which isn't calculated. Correlations that make electrons heavier are left out."], "structure": {"cell": {"a": 7.36, "c": 4.654}, "sites": [["Hf", "8h", 0.1998, 0.3997, 0], ["Zr", "2a", 0, 0, 0], ["C", "2b", 0, 0, 0.5], ["C", "8h", 0.1007, 0.6982, 0]], "relaxed_in": "r²SCAN", "starting_structure": "a calculated one from the Alexandria database"}, "values": {"plasma_frequency_eV": 3.48, "rms_fermi_velocity_1e5_m_per_s": 7.02, "resistivity_times_mean_free_path_1e-16_ohm_m2": 30.0, "lowest_plasma_frequency_eV": 3.44, "highest_plasma_frequency_eV": 3.55, "resistivity_times_mean_free_path_along_best_axis_1e-16_ohm_m2": 28.9, "resistivity_times_mean_free_path_along_worst_axis_1e-16_ohm_m2": 30.5}, "ground_state": {"method": "r²SCAN", "program": "dft", "energy_above_hull_meV_per_atom": 3, "magnetic_order": "none"}, "notes_on_the_results": {"notes": ["The plasma frequency is 3.44 eV in the ab plane and 3.55 along c, with a root mean square of 3.48. On their own k-mesh, these sums have 0.12 states per eV and atom at the Fermi level.", "The resistivity times λ is 30.5 × 10⁻¹⁶ Ω m² in the ab plane and 28.9 along c, with a harmonic mean of 30.0."]}, "run_times": {"this_property": ["r²SCAN single point with band energies (10 atoms, 360 k-points, bands at 94 k-points): 20 s on 4 vCPUs (AMD EPYC).", "r²SCAN single point with band energies, 2 runs (10 atoms, 360 k-points): 9 s (bands at 282 k-points) and 12 s (bands at 320 k-points) on 16 vCPUs (AMD EPYC).", "BoltzTraP2, band interpolation and Boltzmann transport, 2 runs (10 atoms, 6 bands): 11 s (94 irreducible k-points) and 11 s (282 irreducible k-points) on 4 vCPUs (AMD EPYC).", "Together these used 8.4 vCPU-minutes."]}}